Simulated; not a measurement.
{"formula": "Ca4ZnO5", "space_group": "I4", "property": "electric field gradients and quadrupole couplings", "method": {"name": "r²SCAN", "program": "dft", "known_error": "In our tests on 74 crystals, 83 quadrupole couplings of various elements lay typically 10% from the measured ones, and within 25% four times in five, though small ones can be far off."}, "notes": ["The gradients are for atoms at rest. Vzz is the tensor's principal value of largest size. A coupling is the size of eQVzz/h, for the isotope's tabulated quadrupole moment Q (Stone, IAEA, INDC(NDS)-0833, 2021). A site's number counts its element's sites in the structure's order.", "The remaining notes are on the crystal's structure and ground state.", "The gap in r²SCAN is typically 20 to 30% too narrow, by our tests."], "structure": {"cell": {"a": 7.385, "c": 4.776}, "sites": [["Ca", "8c", 0.1011, 0.2965, 0], ["Zn", "2a", 0, 0, 0.4659], ["O", "2a", 0, 0, 0.0358], ["O", "8c", 0.0942, 0.2891, 0.5036]], "relaxed_in": "r²SCAN", "starting_structure": "a calculated one from the Alexandria database"}, "values": {"sites": {"Ca": {"Vzz_1e21_V_per_m2": -1.64, "asymmetry": 0.41, "isotope": "43Ca", "quadrupole_coupling_size_MHz": 1.62, "highest_NQR_line_MHz": 0.342}, "Zn": {"Vzz_1e21_V_per_m2": 0.49, "asymmetry": 0.0, "Vzz_axis": "along c (towards a neighbouring O)", "isotope": "67Zn", "quadrupole_coupling_size_MHz": 1.44, "highest_NQR_line_MHz": 0.432}, "O1": {"Vzz_1e21_V_per_m2": 6.04, "asymmetry": 0.0, "isotope": "17O", "quadrupole_coupling_size_MHz": 3.74, "highest_NQR_line_MHz": 1.12}, "O2": {"Vzz_1e21_V_per_m2": 3.98, "asymmetry": 0.24, "isotope": "17O", "quadrupole_coupling_size_MHz": 2.46, "highest_NQR_line_MHz": 0.73}}}, "ground_state": {"method": "r²SCAN", "program": "dft", "energy_above_hull_meV_per_atom": 61, "magnetic_order": "none"}, "run_times": {"this_property": ["r²SCAN single point with electric field gradients (10 atoms, 320 k-points): 12 s on 4 vCPUs (AMD EPYC)."]}}